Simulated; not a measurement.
{"formula": "SbAsO3", "space_group": "P2_1/c", "property": "surface energy and band edges", "of": {"face": "(0 1 0)", "termination": "AsO, with SbO at 0.63 Å beneath it as cut"}, "method": {"name": "r²SCAN+rVV10 on a slab, with HSE06 for the band edges that are marked so", "program": "dft", "known_error": "In our tests on ten faces, ionisation energies were on average 0.4 eV off in HSE06 and 0.8 in r²SCAN, and up to 1.1 and 1.7 too low (MgO), and seven faces' affinities 0.3 and 0.4 eV off on average, and up to 0.9 and 1.2; the surface energy is untested."}, "notes": ["Layers, chains or molecules can stay where the learned potential left them, with forces under the limit, so the outer atoms' moves are unsure.", "The cut breaks no bond between nearest neighbours.", "The slab is bare and stoichiometric. A learned potential (PET-OMat) chose its cut and starting positions, from which r²SCAN+rVV10 relaxed it, with its middle held. A reconstruction may have been missed.", "The values leave out spin–orbit coupling.", "The remaining notes are on the crystal's structure and ground state.", "The gap in r²SCAN+rVV10 is typically 20 to 30% too narrow, by our tests."], "structure": {"cell": {"a": 4.553, "b": 13, "c": 6.735, "beta": 127.26}, "sites": [["Sb", "4e", 0.1846, 0.1444, 0.1772], ["As", "4e", 0.2801, 0.094, 0.7442], ["O", "4e", 0.0162, 0.5935, 0.6658], ["O", "4e", 0.1369, 0.2102, 0.5687], ["O", "4e", 0.3452, 0.6396, 0.4526]], "relaxed_in": "r²SCAN+rVV10", "starting_structure": "a measured one from the Crystallography Open Database", "slab": {"atoms": 40, "thickness_A": 26.0, "surface_cell": {"a": 4.55, "b": 5.38, "gamma": 84.9}}}, "values": {"surface_energy_J_per_m2": 0.2, "cleavage_energy_meV_per_A2": 25.0, "ionisation_energy_eV": 5.91, "electron_affinity_eV": 2.13, "ionisation_energy_hse06_eV": 6.29, "electron_affinity_hse06_eV": 1.79, "gap_at_face_eV": 3.78, "tensile_surface_stress_averaged_over_directions_N_per_m": 0.0, "outer_atoms_move_out_from_slab_middle_A": {"O": -0.11, "As": 0.01}}, "ground_state": {"method": "r²SCAN+rVV10", "program": "dft", "energy_above_hull_meV_per_atom": 0, "magnetic_order": "none"}, "run_times": {"this_property": ["The learned potential PET-OMat, first guess at the structure, which DFT may not use (20 atoms): 12 s on 4 vCPUs (AMD EPYC).", "The learned potential PET-OMat, screening and relaxations of candidate slabs (at most 128 atoms, 14 faces): 17 min on 16 vCPUs (AMD EPYC).", "r²SCAN+rVV10 relaxation in a fixed cell, 2 runs (12 k-points, cell with vacuum): 9 s (20 atoms, 6 steps) and 20 s (40 atoms, 2 steps) on 16 vCPUs (AMD EPYC).", "r²SCAN+rVV10 single point, 2 runs (20 k-points, cell with vacuum): 6 s (20 atoms) and 21 s (40 atoms) on 16 vCPUs (AMD EPYC).", "r²SCAN+rVV10 single point, 2 runs (20 atoms): 18 s (9 k-points, cell with vacuum) and 27 s (40 k-points) on 4 vCPUs (AMD EPYC).", "r²SCAN+rVV10 single point with band energies (40 atoms, 20 k-points, bands at 38 k-points, cell with vacuum): 53 s on 16 vCPUs (AMD EPYC).", "r²SCAN+rVV10 single point with band energies, 2 runs (20 atoms, bands at 1 k-point): 16 s (16 k-points) and 20 s (24 k-points) on 4 vCPUs (AMD EPYC).", "HSE06 single point with band energies (20 atoms, 16 k-points, bands at 3 k-points): 22 s on 16 vCPUs (AMD EPYC).", "HSE06 single point (20 atoms, 9 k-points, cell with vacuum): 1.7 min on 16 vCPUs (AMD EPYC).", "Together these used 5.7 vCPU-hours."]}}